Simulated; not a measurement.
{"material": "amorphous SiO₂/largely crystalline HfO₂ with an oxide layer of B, at 3.6×10¹⁴ cations/cm²", "family": "thinner and thicker dipole layers between amorphous silica and largely crystalline hafnia", "design": {"dopant": "B", "codopant": null, "share": 50, "cations": 4}, "added_cations_1e14_per_cm2": {"B": 3.63}, "method": "Learned potentials made this structure. NEP89 quenched the two films, and PET-MAD relaxed them, and then, with every mass set to 25 u, melted the middle of the stack at 5000 K, held it at 3200 K for 4.5 ps, cooled it to 1400 K in 9 ps and then to 100 K, and relaxed it. r²SCAN at 500 eV (PAW, Γ point, dipole correction) then relaxed it for up to 12 steps, towards 0.12 eV/Å. Atoms tagged 0 stayed where the potentials put them, and those tagged 2 moved as one body. The undoped stacks' and crystalline oxides' values were calculated beforehand in the DFT code, with the same PAW files. A threshold shift is the vacuum step of a blank, which is the same stack with a layer of HfO₂, less this stack's. The blank's layer has as many cations as this one. What HSE06 adds to the blank is taken from a blank with eight. No cell was tested for whether bonds still join the silica to the hafnia.", "check_against_measurements": "At this dose the method failed its check. With La, Al and Y, mean shifts from the blank were 0.165 V off, where predicting no shift gives 0.166, though the three came out in the measured order. From the stack with no layer, which wasn't the check's zero, they were 0.05 V off. The measured values were interpolated or scaled from other doses, and the other elements and quantities are unchecked at this one. No measured shift was compared for B.", "limits": "There is no silicon channel, gate metal or fixed charge, and the layer was put at the interface by hand. The potentials have no explicit long-range electrostatics. PET-MAD's energies favour large dipoles more than r²SCAN's do, so it probably exaggerates differences between layers. The slab's free faces can set its gap. The melt's height is fixed by an assumed volume for each oxide, which the added thickness mostly repeats.", "note": "This is one small glass. Its step scatters from glass to glass by 0.6 to 1.2 V, depending on the layer, so only the mean of many is a prediction. A state's shares are as the DFT code divides it among the atoms, and another division would give other shares.", "zero_of_the_shifts": "The blank only adds HfO₂ to HfO₂, which should shift nothing, yet its vacuum step lies 0.21 ± 0.05 V from that of the stack with no layer, for an unknown cause. So the zero of these shifts is unsure by about that much, and those from the blank were mostly more negative than the measured ones. This layer's mean shift is negative from the blank and positive from the stack with no layer, so the calculation doesn't show which way it moves a threshold.", "threshold_shift_of_all_cells_V": {"mean": -0.098, "standard_error": 0.08, "cells": 127, "mean_from_the_stack_with_no_layer": 0.111}, "r2SCAN": {"vacuum_step_hafnia_less_silica_eV": -0.278, "slab_gap_eV": 4.073, "highest_filled_state_shares": {"Si": 0.0, "O": 0.93, "Hf": 0.07, "B": 0.0}, "lowest_empty_state_shares": {"Si": 0.01, "O": 0.37, "Hf": 0.6, "B": 0.02}, "threshold_shift_V": -1.3, "largest_force_left_eV_per_angstrom": 0.556, "dopants": {"B": {"effective_coordination_number": 2.68, "oxygen_bond_angstrom": 1.34, "share_of_its_oxygens_on_Si": 0.55, "share_of_its_oxygens_on_Hf": 0.55}}, "Si_O_Si_bridges": 41, "oxygens_on_one_Si": 15, "O_O_bonds": 0}, "structure_from_the_learned_potentials": {"cell_angstrom": [10.5, 10.5, 28.0], "elements": "Si O O O O Si O Si O O O O O O O O Si O O O O Si Si O Si Si Si Si O O O O O O O O O Si O O O Si Si O O O Si O Si Si Si Si O O Si O O O O O O O Si Si O O Si Si O Si O O O O O O O Hf O O O O O O Hf Hf Hf Hf Hf Hf Hf O O Hf Hf Hf Hf Hf Hf Hf Hf Hf Hf O O O O O Hf O O O Hf O O Hf O O O O O O O O O O O O O Hf O O Hf O O O O O Hf O O O O O O B O O B O O B B O", "tags": "0000011001100101111111111000100010000001101111100111010010010100111111102211121211121211122221211111122122122111212211122212221222112222111221121111111111", "positions_angstrom": [[9.438, 1.567, 7.549], [3.667, 6.087, 7.708], [10.252, 8.343, 5.929], [7.912, 2.169, 7.702], [0.241, 3.894, 8.83], [9.079, 7.866, 12.719], [3.651, 3.324, 17.424], [0.986, 3.529, 7.457], [6.335, 0.138, 7.464], [6.851, 5.53, 11.492], [5.28, 0.747, 11.759], [3.45, 8.221, 9.232], [4.907, 9.695, 5.572], [1.374, 2.265, 10.744], [9.073, 8.654, 8.428], [9.418, 2.809, 15.206], [0.873, 5.894, 12.654], [6.625, 2.953, 11.509], [0.576, 4.792, 13.89], [6.111, 9.019, 13.878], [0.539, 0.102, 14.088], [6.228, 6.792, 10.734], [4.127, 4.494, 18.591], [2.47, 6.312, 12.801], [10.067, 4.909, 9.912], [6.342, 1.71, 7.819], [2.511, 9.424, 8.642], [1.383, 8.343, 6.132], [8.977, 9.412, 13.198], [2.467, 2.821, 7.579], [5.47, 8.047, 7.512], [5.261, 2.635, 7.003], [8.169, 3.971, 13.283], [9.355, 0.16, 6.768], [1.267, 4.969, 6.783], [10.402, 2.577, 6.693], [9.43, 6.233, 9.169], [3.481, 10.419, 5.984], [10.253, 1.352, 8.943], [2.774, 1.006, 12.482], [5.018, 6.328, 9.787], [2.72, 5.62, 6.462], [2.614, 2.441, 11.764], [8.892, 4.098, 10.694], [5.835, 1.806, 9.355], [5.885, 7.982, 11.742], [8.414, 2.48, 13.972], [7.583, 8.795, 6.183], [6.082, 9.27, 6.648], [5.428, 2.089, 10.874], [4.165, 0.308, 12.896], [8.756, 7.617, 9.589], [2.229, 6.995, 5.698], [1.848, 10.363, 9.73], [9.071, 9.065, 6.839], [2.196, 9.582, 5.413], [9.2, 1.588, 12.888], [1.453, 8.596, 7.738], [3.56, 4.339, 5.796], [7.176, 7.428, 9.605], [3.37, 10.364, 7.624], [9.165, 7.96, 11.1], [4.518, 7.212, 8.521], [3.714, 2.834, 6.482], [10.492, 0.078, 11.38], [0.58, 5.402, 11.143], [9.952, 0.164, 12.893], [7.644, 4.16, 11.723], [2.261, 3.56, 12.881], [0.693, 0.9, 10.178], [3.987, 2.865, 11.004], [3.457, 1.497, 5.552], [0.278, 9.82, 20.56], [3.782, 2.046, 20.768], [0.035, 7.185, 13.104], [2.476, 1.024, 18.455], [5.361, 3.311, 19.006], [7.281, 0.574, 22.149], [5.401, 5.592, 18.356], [7.277, 9.82, 20.562], [0.287, 6.218, 16.517], [2.925, 5.743, 18.305], [1.722, 3.604, 18.944], [5.529, 6.98, 22.58], [7.453, 4.909, 18.525], [3.78, 0.572, 22.148], [6.657, 7.398, 15.054], [6.89, 9.908, 18.427], [9.527, 4.944, 15.659], [2.029, 8.411, 21.045], [9.03, 3.164, 21.064], [9.028, 4.538, 22.534], [2.03, 1.724, 22.584], [0.731, 5.413, 18.485], [5.529, 8.41, 21.044], [9.473, 7.809, 17.227], [1.271, 9.879, 17.938], [8.898, 2.301, 17.257], [6.263, 0.152, 15.36], [4.231, 7.397, 17.868], [4.411, 1.474, 18.349], [7.278, 5.83, 22.159], [3.778, 5.831, 22.158], [5.657, 8.357, 18.877], [9.028, 6.979, 22.58], [5.528, 9.785, 22.512], [7.226, 8.937, 16.227], [2.027, 4.538, 22.533], [5.53, 3.162, 21.065], [2.941, 8.864, 17.956], [4.994, 7.228, 16.109], [5.143, 0.223, 16.984], [0.279, 5.83, 22.158], [5.762, 0.696, 19.421], [3.777, 4.57, 20.579], [0.28, 0.574, 22.148], [8.649, 8.838, 18.722], [7.621, 0.843, 17.088], [8.263, 6.534, 16.004], [0.278, 4.572, 20.578], [5.529, 4.539, 22.533], [7.28, 4.572, 20.578], [1.742, 0.351, 16.11], [0.279, 2.049, 20.769], [9.032, 9.783, 22.513], [2.028, 6.98, 22.578], [4.082, 9.187, 12.668], [3.779, 7.294, 20.763], [0.278, 7.293, 20.761], [9.029, 8.409, 21.045], [0.022, 1.276, 17.736], [0.033, 3.922, 17.182], [2.031, 3.163, 21.064], [9.03, 1.722, 22.586], [7.279, 7.293, 20.762], [7.281, 2.048, 20.77], [0.002, 9.344, 16.159], [7.139, 1.709, 14.497], [1.64, 2.492, 17.192], [5.532, 1.723, 22.587], [2.03, 9.785, 22.513], [0.641, 7.906, 18.344], [9.107, 6.025, 18.556], [3.774, 9.819, 20.56], [7.864, 4.121, 16.715], [5.357, 8.696, 12.754], [1.775, 3.161, 15.223], [7.951, 7.02, 13.442], [0.745, 10.266, 15.393], [4.606, 0.684, 14.367], [4.844, 6.314, 13.645], [1.573, 3.729, 14.065], [3.672, 6.311, 13.256], [8.608, 3.252, 18.978]]}, "structure_after_r2SCAN": {"cell_angstrom": [10.5, 10.5, 28.0], "elements": "Si O O O O Si O Si O O O O O O O O Si O O O O Si Si O Si Si Si Si O O O O O O O O O Si O O O Si Si O O O Si O Si Si Si Si O O Si O O O O O O O Si Si O O Si Si O Si O O O O O O O Hf O O O O O O Hf Hf Hf Hf Hf Hf Hf O O Hf Hf Hf Hf Hf Hf Hf Hf Hf Hf O O O O O Hf O O O Hf O O Hf O O O O O O O O O O O O O Hf O O Hf O O O O O Hf O O O O O O B O O B O O B B O", "tags": "0000011001100101111111111000100010000001101111100111010010010100111111102211121211121211122221211111122122122111212211122212221222112222111221121111111111", "positions_angstrom": [[9.438, 1.567, 7.549], [3.667, 6.087, 7.708], [10.252, 8.343, 5.929], [7.912, 2.169, 7.702], [0.241, 3.894, 8.83], [9.143, 7.892, 12.763], [3.76, 3.544, 17.327], [0.986, 3.529, 7.457], [6.335, 0.138, 7.464], [6.957, 5.651, 11.503], [5.293, 0.843, 11.744], [3.45, 8.221, 9.232], [4.907, 9.695, 5.572], [1.381, 2.32, 10.673], [9.073, 8.654, 8.428], [9.447, 2.854, 15.057], [0.939, 5.921, 12.624], [6.622, 3.079, 11.452], [0.573, 4.789, 13.797], [6.112, 9.109, 13.782], [0.59, 0.235, 13.99], [6.237, 6.848, 10.732], [4.266, 4.828, 18.353], [2.545, 6.333, 12.859], [10.112, 4.935, 9.912], [6.342, 1.71, 7.819], [2.511, 9.424, 8.642], [1.383, 8.343, 6.132], [9.022, 9.462, 13.157], [2.467, 2.821, 7.579], [5.47, 8.047, 7.512], [5.261, 2.635, 7.003], [8.208, 4.061, 13.249], [9.355, 0.16, 6.768], [1.267, 4.969, 6.783], [10.402, 2.577, 6.693], [9.43, 6.233, 9.169], [3.481, 10.419, 5.984], [10.253, 1.352, 8.943], [2.775, 1.099, 12.394], [5.099, 6.316, 9.734], [2.72, 5.62, 6.462], [2.633, 2.525, 11.672], [8.944, 4.129, 10.697], [5.868, 1.813, 9.351], [5.72, 7.896, 11.79], [8.432, 2.511, 13.849], [7.583, 8.795, 6.183], [6.082, 9.27, 6.648], [5.444, 2.166, 10.846], [4.148, 0.412, 12.856], [8.777, 7.634, 9.617], [2.229, 6.995, 5.698], [1.884, 10.399, 9.709], [9.071, 9.065, 6.839], [2.196, 9.582, 5.413], [9.213, 1.643, 12.742], [1.453, 8.596, 7.738], [3.56, 4.339, 5.796], [7.186, 7.594, 9.683], [3.37, 10.364, 7.624], [9.204, 7.92, 11.133], [4.518, 7.212, 8.521], [3.714, 2.834, 6.482], [10.527, 0.077, 11.326], [0.662, 5.458, 11.095], [9.981, 0.22, 12.825], [7.681, 4.242, 11.69], [2.304, 3.658, 12.768], [0.722, 0.927, 10.155], [4.004, 2.937, 10.906], [3.457, 1.497, 5.552], [0.488, 10.199, 20.297], [3.993, 2.425, 20.505], [0.133, 7.227, 13.06], [2.547, 1.192, 18.228], [5.59, 3.708, 18.736], [7.492, 0.953, 21.886], [5.462, 5.98, 18.06], [7.487, 10.199, 20.298], [-0.021, 6.461, 16.03], [3.005, 6.003, 18.062], [1.743, 3.909, 18.664], [5.739, 7.36, 22.316], [7.502, 5.181, 18.216], [3.991, 0.951, 21.884], [6.469, 7.522, 15.108], [7.049, 10.214, 18.238], [9.313, 5.058, 15.356], [2.24, 8.79, 20.781], [9.24, 3.543, 20.801], [9.238, 4.917, 22.27], [2.241, 2.103, 22.321], [0.702, 5.736, 18.147], [5.74, 8.79, 20.781], [9.318, 7.983, 16.942], [1.099, 10.026, 17.888], [8.979, 2.49, 17.102], [6.269, 0.286, 15.251], [4.17, 7.779, 17.898], [4.487, 1.715, 18.229], [7.489, 6.209, 21.896], [3.989, 6.21, 21.895], [5.781, 8.7, 18.661], [9.239, 7.358, 22.316], [5.738, 10.164, 22.248], [7.291, 9.061, 16.125], [2.238, 4.917, 22.27], [5.741, 3.542, 20.802], [2.72, 8.994, 18.494], [4.729, 7.855, 16.056], [5.189, 0.409, 16.884], [0.489, 6.209, 21.894], [6.016, 1.105, 19.15], [3.988, 4.95, 20.316], [0.491, 0.953, 21.884], [8.939, 9.229, 18.499], [7.708, 1.035, 16.794], [7.815, 6.495, 16.242], [0.489, 4.951, 20.315], [5.739, 4.918, 22.27], [7.49, 4.951, 20.315], [1.781, 0.144, 16.043], [0.49, 2.428, 20.506], [9.243, 10.162, 22.249], [2.238, 7.359, 22.314], [4.041, 9.295, 12.62], [3.99, 7.673, 20.499], [0.489, 7.672, 20.498], [9.24, 8.788, 20.781], [0.112, 1.471, 17.588], [0.058, 4.177, 16.83], [2.242, 3.542, 20.801], [9.241, 2.102, 22.323], [7.489, 7.672, 20.498], [7.492, 2.427, 20.507], [-0.252, 9.54, 15.96], [7.089, 1.796, 14.254], [1.702, 2.708, 17.093], [5.743, 2.102, 22.323], [2.241, 10.164, 22.25], [0.649, 7.924, 17.862], [9.188, 6.269, 18.404], [3.985, 10.198, 20.296], [7.818, 4.124, 16.498], [5.293, 8.767, 12.723], [1.889, 3.162, 15.083], [8.092, 7.055, 13.649], [0.712, 10.286, 15.287], [4.577, 0.8, 14.319], [4.854, 6.364, 13.87], [1.601, 3.761, 13.962], [3.707, 6.341, 13.401], [8.785, 3.58, 18.738]]}, "run_times": ["melt and quench of 2 cells with the learned potential PET-MAD, 64 runs (154 atoms): 2,157 to 5,452 s each on 4 vCPUs (AMD EPYC, Intel Xeon).", "r²SCAN relaxation, 128 runs (154 atoms): 102 to 802 s each on 16 vCPUs (AMD EPYC, Intel Xeon).", "HSE06 single point, 4 runs (154 atoms): 323 to 417 s each on 16 vCPUs (AMD EPYC)."]}